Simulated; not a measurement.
{"formula": "CeVO4", "space_group": "I4_1/amd", "property": "the elastic constants, and the bulk, shear and Young's moduli", "method": {"name": "small strains, starting from the crystal as relaxed in r²SCAN+D4", "program": "our DFT code", "run_in": "r²SCAN+D4", "as_run": ["Our DFT code strained the relaxed crystal, in r²SCAN+D4."], "in_general": "The cell is strained slightly along each independent direction, its atoms are relaxed, and the elastic constants are read from the stresses, in the ground state's own method and magnetic order. The moduli are Hill's means for a dense polycrystal at 0 K. They say how a perfect crystal gives at first, and nothing of when it yields or breaks. Our DFT code, VASP or ABINIT gives the forces and stresses, and our own scripts fit the constants to them. Outside our DFT code they also relax the atoms, and they correct VASP's stress for its cutoff.", "caveats": ["The ground state's runs didn't search the filling of the open d or f shell, so a state of lower energy, perhaps with a gap, may have been missed."]}, "notes": ["Our DFT code strained the relaxed crystal, in r²SCAN+D4."], "caution": "Some of these results are doubtful; see the notes after them.", "structure": {"origin_choice": 2, "cell": {"a": 7.353, "c": 6.485}, "sites": [["Ce", "4a", 0, 0.75, 0.125], ["V", "4b", 0, 0.25, 0.375], ["O", "16h", 0, 0.0711, 0.2059]], "relaxed_in": "r²SCAN+D4", "starting_structure": "a measured one from the Crystallography Open Database"}, "values": {"bulk_modulus_in_GPa": null, "shear_modulus_in_GPa": null, "Young's_modulus_in_GPa": null}, "notes_on_the_results": {"notes": ["Stiffness: no reliable result. The energy jumps in a strained cell, as it does where the electrons end in another state, so the stresses give no reliable elastic constants.", "A linear fit to the stresses all the same gives, in GPa, C₁₁ = 207, C₁₂ = 29.7, C₁₃ = 71.7, C₃₃ = 283, C₄₄ = 39.8, C₆₆ = 8.2 (atoms relaxed under strains of about 2%, x along a and y in the plane of a and b, averaged over magnetic domains). Hill's mean of those gives a bulk modulus of 113 GPa and a shear modulus of 39.0 GPa. These numbers may be far off, and don't count as results."]}, "run_times": {"this_calculation": ["Our DFT code, r²SCAN+D4 relaxation in a fixed cell for the elastic constants, 9 runs (24 atoms, 320 k-points, spin-polarised): from 4.7 min (2 steps) to 36 min (8 steps) on 16 vCPUs, summing to 2.7 h.", "Our DFT code, r²SCAN+D4 relaxation in a fixed cell for the elastic constants, with its SCF unconverged (24 atoms, 320 k-points, spin-polarised): 7.5 min on 16 vCPUs (AMD EPYC).", "dftd4, D4 dispersion coefficients under strain (24 atoms): 2 s on 4 vCPUs (AMD EPYC).", "Together these used 46 vCPU-hours."]}}